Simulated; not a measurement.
{"formula": "Sc2ZrFeCu2Al3", "space_group": "Amm2", "property": "orbital make-up of the electronic states", "method": {"name": "r²SCAN, with Löwdin's projections of the states", "program": "our DFT code", "known_error": "In our tests on 61 crystals, our DFT code and VASP agreed within 0.05 eV on a centre and 1 point on a share nine times in ten, but another choice of orbitals often changes a share by 10 to 60% of itself, and typically moves a centre by 0.1 eV, or by 0.3 for an early metal's d and 0.7 for a metal's p."}, "notes": ["Our DFT code projects the states on free atoms' orbitals, made orthogonal by Löwdin's method, and our own script averages over energy, so counts and shares are approximate.", "A shell's centre is the mean energy of the middle 80% of its filled states, over all its element's atoms, and its marks are the means around their 10% and 90% points. Its count includes its share of the bonds, so a formally empty shell has one too.", "Energies are from the Fermi level, and states are counted down to −12 eV, or −17 for Sc 3d, Zr 4d and Al 3p. A shell may have gaps between its marks, so its centre is a mean and needn't be a level. Weight in a distant band can pull a mark far out, and the centre too.", "Densities of states are of both spins, and are converged to about 5%, except beside narrow peaks and in dips. Those at the Fermi level are averaged over about 0.1 eV, so beside a steep edge they take in its tail.", "The rest of the states lies in shells that aren't named, such as most elements' outer s, or in no orbital, as between the atoms. Most metals' empty p shells aren't projected on, so their neighbours' counts and shares take in part of that weight.", "The d shell of Sc is wide enough to take in part of the neighbours' states, so its weight in the filled states and at the Fermi level can be too high.", "The remaining notes are on the crystal's structure and ground state.", "r²SCAN puts the magnetic metals Cr, Fe and Co too low in energy beside many of their compounds, so one that has been made can seem unstable, most of all where that element is among its competing phases.", "r²SCAN can give a metal moments that are too large, or that the real one lacks, and can choose the wrong order."], "structure": {"cell": {"a": 4.111, "b": 11.376, "c": 6.386}, "sites": [["Sc", "4d", 0, 0.2108, 0], ["Zr", "2a", 0, 0, 0.3813], ["Fe", "2a", 0, 0, 0.8059], ["Cu", "4e", 0.5, 0.1668, 0.2937], ["Al", "2b", 0.5, 0, 0.0403], ["Al", "4e", 0.5, 0.1194, 0.6745]], "relaxed_in": "r²SCAN", "starting_structure": "a calculated one from the Open Quantum Materials Database"}, "values": {"filled_shells": {"Sc 3d": {"electrons_per_atom": 1.8, "centre_eV": -1.7, "lower_mark_eV": -4.5, "upper_mark_eV": -0.2}, "Zr 4d": {"electrons_per_atom": 3.2, "centre_eV": -1.72, "lower_mark_eV": -4.6, "upper_mark_eV": -0.2}, "Fe 3d": {"electrons_per_atom": 6.8, "centre_eV": -2.15, "lower_mark_eV": -3.5, "upper_mark_eV": -0.5}, "Cu 3d": {"electrons_per_atom": 9.7, "centre_eV": -3.5, "lower_mark_eV": -4.0, "upper_mark_eV": -2.8}, "Al 3p": {"electrons_per_atom": 2.6, "centre_eV": -2.86, "lower_mark_eV": -6.1, "upper_mark_eV": -0.5}}, "states_at_the_fermi_level_per_eV_per_atom": 0.66, "mean_states_per_eV_per_atom_in_ranges_from_the_fermi_level": {"−1.5 to 0 eV": 0.75, "−0.3 to 0 eV": 0.8, "0 to 0.3 eV": 0.61, "0 to 1.5 eV": 0.55}, "shares_at_the_fermi_level_percent": {"Sc 3d": 28, "Zr 4d": 18, "Al 3p": 18, "Fe 3d": 17, "Cu 3d": 3, "the rest": 15}, "states_at_the_fermi_level_per_eV_per_atom_of_its_element": {"Sc 3d": 0.85, "Zr 4d": 1.09, "Fe 3d": 1.02, "Cu 3d": 0.099, "Al 3p": 0.36}}, "ground_state": {"method": "r²SCAN", "program": "our DFT code", "energy_above_hull_meV_per_atom": 76, "magnetic_order": "antiferromagnetic"}, "notes_on_the_results": {"notes": ["Within 1.5 eV of the Fermi level the density of states, per eV and atom and averaged over about 0.1 eV, is highest (0.91) at −0.30 eV. It stays above half of that from −2.08 to +0.78 eV, which reaches beyond those 1.5 eV. Within 1.5 eV of the Fermi level it is lowest (0.38) at +1.00 eV."]}, "run_times": {"this_property": ["Our DFT code, r²SCAN single point with density of states (18 atoms, 6×6×6 k-mesh, 1,200-point k-mesh for the density of states, spin-polarised): 4.0 min on 16 vCPUs (AMD EPYC)."]}}